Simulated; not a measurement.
{"formula": "Rb3Re2NCl10", "space_group": "I4/mmm", "property": "band gap", "method": {"name": "HSE06, without phonons or spin–orbit coupling", "program": "dft", "known_error": "In our one test on a magnet of a 4d or 5d metal HSE06's gap was about 2 eV wider than the measured one, and in 44 magnetic insulators of 3d metals it missed by 0.7 eV on average."}, "notes": ["Whether the gap is direct is judged in the zone of the magnetic cell, which is twice as large as the crystal's primitive cell and folds its bands.", "Spin–orbit coupling, which is left out, may change this gap.", "An atomic sphere holds only a third to three quarters of a 4d or 5d ion's spin.", "The remaining notes are on the crystal's structure and ground state.", "The magnetic orders were compared without spin–orbit coupling, which is strong on Re, and can change which is lowest.", "r²SCAN+rVV10 can choose the wrong magnetic order, or give one to a crystal that really has none."], "caution": "The crystal's structure or ground state is in some doubt; see the notes after the results.", "structure": {"cell": {"a": 7.084, "c": 17.338}, "sites": [["Rb", "2a", 0, 0, 0], ["Rb", "4d", 0, 0.5, 0.25], ["Re", "4e", 0, 0, 0.3964], ["N", "2b", 0, 0, 0.5], ["Cl", "4e", 0, 0, 0.2545], ["Cl", "16m", 0.2345, 0.2345, 0.3877]], "relaxed_in": "r²SCAN+rVV10", "starting_structure": "a calculated one, made by putting other elements into a structure from the Materials Project or the Crystallography Open Database and relaxing it with the learned potential PET-OMat"}, "values": {"band_gap_eV": 2.1, "gap_type": "indirect", "least_direct_gap_eV": 2.19, "band_gap_with_spin_orbit_eV": null, "sizes_of_the_largest_moments_within_atomic_spheres_μB": {"Re": 0.85, "N": 0.37}}, "ground_state": {"method": "r²SCAN+rVV10", "program": "dft", "energy_above_hull_meV_per_atom": 10, "band_gap_eV": 1.17, "band_gap_with_spin_orbit_eV": 1.0, "magnetic_order": "antiferromagnetic"}, "notes_on_the_results": {"notes": ["HSE06 with spin–orbit coupling isn't set up here for magnets. The change that the coupling makes in r²SCAN+rVV10 would leave a gap of 1.93 eV, but what it does to this partly filled shell there needn't hold in HSE06.", "The remaining notes are on the crystal's structure and ground state.", "The ground state's band edges weren't searched for again with spin–orbit coupling, so its gap with that may be too wide."]}, "run_times": {"this_property": ["HSE06 single point with band energies (32 atoms, 8 k-points, bands at 4 k-points, spin-polarised): 68 s on 32 vCPUs (Intel Xeon)."]}}